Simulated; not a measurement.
{"property": "core-level binding energies and their shifts (XPS)", "surface": "chlorinated monoclinic HfO₂(-111), with 2.3 terminal Cl and 6.9 bridging Cl per nm²", "species": "HF (hydrogen fluoride), after a reaction on the surface. It is split into F (bonded to the surface's Hf) and H (bonded to the surface's Cl). Within the adsorbate 1 F–H bond opened. Within the slab 1 Hf–Cl bond opened.", "series": ["Core levels of the products of the adsorption of the hydrides of C, N, O and F on chlorinated monoclinic HfO₂(-111), with 2.3 terminal Cl and 6.9 bridging Cl per nm², changing the element", "Core levels of the products of the adsorption of the hydrogen halides on chlorinated monoclinic HfO₂(-111), with 2.3 terminal Cl and 6.9 bridging Cl per nm², changing the halogen", "Core levels of the products of the adsorption of fluorinating gases on chlorinated monoclinic HfO₂(-111), with 2.3 terminal Cl and 6.9 bridging Cl per nm², changing the gas", "Core levels of the products of the adsorption of HF on monoclinic HfO₂(-111), changing how the surface is ended"], "slab": "The slab was cut from the bulk crystal, with 3 trilayers, of which the lowest is held. Some of the top layer's O were each exchanged for two Cl, at places that were sought with the learned potential PET-MAD and ranked in r²SCAN+rVV10. Its back has the same ending, which is held too. Here its cell has 24 Cl, 36 Hf, 60 O, F and H in all, on 1.31 nm², which makes 0.76 of the added species per nm². Its Cl are crowded, as close as about 3 Å, so taking one off also releases strain.", "definition": "A binding energy is the energy that takes one electron out of that atom's core shell, with the other electrons relaxed and the nuclei held, as in the main line of an X-ray photoelectron spectrum (XPS). It counts from the clean face's vacuum level, with the substrate's own lines held where they are on the clean face, as spectra are aligned in practice. A measured spectrum counts from the sample's Fermi level, and so lies several eV lower, so it's the distances between the lines here, the substrate's included, that compare with one. A shift is this line less the other, so that a positive one is a higher binding energy. Its initial-state part is the change in the depth of the shell's Kohn–Sham level without a hole, and its final-state part is the rest, which is negative where the hole is better screened. Satellites, multiplets and vibrations are left out.", "method": "Plane-wave PAW DFT in VASP 6.6.1, in r²SCAN, HSE06 and PBEsol, all on that one structure, with a cutoff of 450 eV, real-space projectors, Gaussian smearing of 0.05 eV, the Γ point, and the Coulomb kernel cut off across the vacuum. The PAW files are Cl_GW, Hf_sv_GW, O, F and H. Each energy is the difference of two self-consistent total energies, with and without the hole (ΔSCF). The hole is spherical and has no spin, and the rest of the core is frozen. The runs have no spin. The electron leaves the slab. Our own classical correction turns the thin slab, with a hole in every cell, into a thick solid with one hole. It treats the hole as a charge in a layered dielectric (after Komsa and Pasquarello, Phys. Rev. Lett. 110, 095505, 2013), whose permittivity is the slab's own answer to a field in r²SCAN. With a hole the bands' fillings are held, with few or no empty bands, so VASP's warnings of too few bands and of their order are expected. The energy is minimised until a step gains under 3 meV, or for at most 16 steps (twice, if those still gain over 30), in PBEsol from the ground state's orbitals, and then in each other functional from the last one's. That aims at the state which grows out of the ground state, though where the hole pulls an empty level down, electrons can drift into it. Charges are Bader's, from critic2, and count the hole's own. They're only a rough guide to a shift, since a hole makes its atom's basin swell, and the border between two atoms of one element moves easily. So a species' gain of Bader electrons overstates what the hole draws from the slab, most of all where its atom is bonded to the surface. A bond here is a distance within about 0.4 Å of the sum of two covalent radii.", "scale": "The calculation gives only differences, so each functional is made to match one measured line of each element, which no shift depends on: F 1s at 694.31 eV in HF gas (as given by Beach, 1985); Hf 4f7/2 at 14.2 eV from the Fermi level in hafnium (as given by the X-Ray Data Booklet), with HSE06 made to match r²SCAN on HfCl4 gas instead; Cl 2p3/2 at 207.39 eV in HCl gas (as given by Beach, 1985); O 1s at 539.9 eV in H2O gas (as given by Ozaki et al., 2016). ", "known_errors": "Our lab check was on OH, water and small molecules on oxides, half of them on TiO₂. r²SCAN missed 14 measured shifts between two lines of one element in one sample by 0.30 eV on average, or 11% of their mean size (HSE06 by 0.31 eV and PBEsol by 0.29 eV), and by 1.1 at most, and had the right sign in 14 of the 14 of 0.2 eV or more. It missed 4 distances between lines of unlike elements by 0.34 eV on average, or 0.16% (HSE06 by 0.26 eV and PBEsol by 0.53 eV), and by 0.5 at most. That met our own marks. It had no case like this one, with such a species on this sort of substrate, so these values' errors may be larger. A transition metal's own line in a compound is less sure: r²SCAN missed 6 measured shifts of Ti, Cr, Fe and Co between gases by 0.45 eV on average, or 18% (HSE06 by 0.30 eV). The scale of Hf is set in a metallic crystal, and carries over to other materials less well. On such scales r²SCAN's binding energies of gases were off from measurements by -0.1 to +0.1 eV for Sn, -1.2 to -0.3 eV for Ti, -1.1 to -0.3 eV for Cr, +0.3 to +0.4 eV for Fe and +0.2 to +0.9 eV for Co (at most 0.3%), and no other element was tested. A distance between such a line and another element's has that error too, and shifts between like compounds should be surer. On the molecules by which we chose the PAW files, r²SCAN's shifts differed on average from those of all-electron PySCF, whose whole core relaxes, by 0.03 eV for F (3%; 8 molecules; 0.01 eV in the final-state part alone), 0.04 eV for Hf (2%; 3 molecules; 0.25 eV in the final-state part alone), 0.09 eV for Cl (3%; 7 molecules; 0.03 eV in the final-state part alone) and 0.03 eV for O (2%; 8 molecules; 0.05 eV in the final-state part alone). In tests on a few insulators and semiconductors, a line moved by 0.03 eV on average and 0.16 at most with the holes twice as far apart, at the same coverage (21 holes, in PBEsol); by 0.03 eV on average and 0.10 at most with a thicker slab (9 holes, in PBEsol); by 0.01 eV on average and 0.08 at most with a finer k-mesh (15 holes, in PBEsol); by 0.03 eV on average and 0.13 at most with a cutoff of 600 eV and exact projectors (9 holes, in r²SCAN). Between our thin slabs of one compound, the distance of the substrate's own lines from each other varies by up to about 0.4 eV (0.7 in SrTiO₃). No shift of a surface species from a free molecule was checked against measurements, and such a one also has the error of the face's vacuum level. The lines are for this coverage, and include the field of the species in the other cells. In three PBEsol tests outside metals, a quarter of the coverage moved a line by 0.14 to 0.37 eV, or 14 to 27% of the species' change to the vacuum level. A line also depends on its structure: bonds 0.02 Å shorter moved one molecule's Hf 4f by 0.22 eV.", "substrate": {"about": "Its own lines are of a hole on one atom near the clean slab's middle, which is only 6 Å under its outermost atoms, moved by their initial-state shifts to the mean of that element's atoms there.", "binding_energy_eV": {"Hf 4f7/2": {"r²SCAN": 23.14, "HSE06": 23.13, "PBEsol": 22.65}, "O 1s": {"r²SCAN": 537.05, "HSE06": 537.04, "PBEsol": 537.06}}, "standard_deviation_of_those_atoms'_levels_in_r²SCAN_eV": {"Hf": 0.06, "O": 0.36}, "electronic_permittivity_in_the_slab's_middle_in_r²SCAN": 4.6, "change_of_the_vacuum_level_from_the_clean_face's_in_r²SCAN_eV": -0.04}, "lines": [{"line": "F 1s", "atom": "F1", "which_is": "F, bonded to 2 Hf of the surface", "atoms_like_it_with_itself": 1, "bond_lengths_ang": {"surface Hf": [2.1, 2.2]}, "height_over_the_clean_face's_outermost_heavy_atom_ang": -1.2, "binding_energy_eV": {"r²SCAN": 691.24, "HSE06": 691.17, "PBEsol": 691.12}, "shifts": [{"from": "free HF's F bonded to H", "eV": {"r²SCAN": -3.07, "HSE06": -3.14, "PBEsol": -3.19}, "initial-state_part_in_r²SCAN_eV": 0.92, "final-state_part_in_r²SCAN_eV": -3.99}], "in_r²SCAN": {"bader_charge_without_and_with_the_hole_e": [-0.76, -0.03], "species'_gain_of_bader_electrons_with_the_hole": 0.28, "correction_for_the_hole's_images_already_included_eV": 2.5}}, {"line": "Hf 4f7/2", "atom": "Hf2", "which_is": "surface Hf bonded to 5 O and Cl, and to F of the species", "atoms_like_it_with_itself": 1, "bond_lengths_ang": {"O": [2.05, 2.09, 2.1, 2.1, 2.13], "Cl": [2.49], "species F": [2.1]}, "height_over_the_clean_face's_outermost_heavy_atom_ang": -2.8, "binding_energy_eV": {"r²SCAN": 23.25, "HSE06": 23.25, "PBEsol": 22.75}, "shifts": [{"from": "the substrate's own line", "eV": {"r²SCAN": 0.11, "HSE06": 0.12, "PBEsol": 0.1}, "initial-state_part_in_r²SCAN_eV": 0.02, "final-state_part_in_r²SCAN_eV": 0.09}], "in_r²SCAN": {"bader_charge_without_and_with_the_hole_e": [2.6, 2.74], "correction_for_the_hole's_images_already_included_eV": 2.43}}, {"line": "Cl 2p3/2", "atom": "Cl3", "which_is": "surface Cl bonded to H and Hf", "atoms_like_it_with_itself": 1, "bond_lengths_ang": {"H": [1.34], "Hf": [3.05]}, "hydrogen_bonds": ["donated to Cl, 1.99 Å from the H"], "height_over_the_clean_face's_outermost_heavy_atom_ang": 0.9, "binding_energy_eV": {"r²SCAN": 205.7, "HSE06": 205.74, "PBEsol": 205.6}, "in_r²SCAN": {"bader_charge_without_and_with_the_hole_e": [-0.42, 0.18], "correction_for_the_hole's_images_already_included_eV": 2.78}}, {"line": "Hf 4f7/2", "atom": "Hf4", "which_is": "surface Hf bonded to 4 O and 3 Cl, and to F of the species", "atoms_like_it_with_itself": 1, "bond_lengths_ang": {"O": [2.0, 2.03, 2.06, 2.24], "Cl": [2.57, 2.69, 3.05], "species F": [2.2]}, "height_over_the_clean_face's_outermost_heavy_atom_ang": -2.0, "binding_energy_eV": {"r²SCAN": 23.53, "HSE06": 23.55, "PBEsol": 23.0}, "shifts": [{"from": "the substrate's own line", "eV": {"r²SCAN": 0.39, "HSE06": 0.42, "PBEsol": 0.36}, "initial-state_part_in_r²SCAN_eV": 0.35, "final-state_part_in_r²SCAN_eV": 0.04}], "in_r²SCAN": {"bader_charge_without_and_with_the_hole_e": [2.61, 2.71], "correction_for_the_hole's_images_already_included_eV": 2.47}}], "agreement_of_the_functionals": {"shifts_whose_sign_they_agree_on": 3, "shifts_whose_sign_they_disagree_on": 0, "their_mean_span": "0.06 eV, or 5% of the shifts' mean size"}, "clean_face's_top_atoms'_binding_energies_in_r²SCAN_eV": ["Cl bonded to Hf, 0.0 Å deep: 203.90", "Hf bonded to 4 O and 3 Cl, 2.1 Å deep: 23.29", "Cl bonded to 2 Hf, 0.5 Å deep: 204.99", "Cl bonded to 3 Hf, 1.0 Å deep: 206.14", "Hf bonded to 5 O and 2 Cl, 2.3 Å deep: 22.78", "Hf bonded to 6 O and Cl, 2.9 Å deep: 23.36"], "structure": {"about": "In Å, with z along the outward normal. The atoms with lines are numbered, and the rest of the species and the slab's nearest atoms follow.", "cell_ang": [[11.87, 0.0, 0.0], [-4.945, 11.033, 0.0], [0.0, 0.0, 23.0]], "atoms": ["F1 0.00 0.00 0.00", "Hf2 -0.69 -1.20 -1.58", "Cl3 1.66 0.86 2.12", "Hf4 2.04 0.17 -0.83", "H 1.60 2.17 1.84", "O 1.28 -1.63 -1.26", "O 1.28 2.05 -0.89", "O 3.28 -0.34 -2.39", "O -0.44 -3.25 -1.97", "O -1.18 -1.34 -3.62", "O 0.46 0.35 -2.40", "O -1.97 0.50 -1.68", "Cl -2.40 -1.74 0.15", "Cl 3.83 -1.09 0.52", "Cl 3.87 1.90 0.10", "Hf -0.60 2.08 -1.70", "Cl -1.80 2.54 0.50", "Hf 0.01 -3.19 -4.13", "Hf 0.11 0.24 -4.45", "Cl 1.70 4.07 1.25", "O 1.25 -1.56 -4.27", "Hf 1.68 -3.56 -1.11", "Hf 4.98 -1.56 -1.68", "Hf -3.92 0.12 -1.13", "Cl 1.00 -3.19 1.20"]}, "run_times": ["the ground state of a slab in VASP, in PBEsol and then r²SCAN and then HSE06, with its answer to a field (122 atoms): 4,480 s on 16 vCPUs (AMD EPYC).", "a core hole of a slab in VASP, in PBEsol and then r²SCAN and then HSE06, 4 runs (122 atoms): 2,086 to 4,317 s each on 16 vCPUs (AMD EPYC, Intel Xeon)."]}